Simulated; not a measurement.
{"formula": "CuScHfS4", "space_group": "Imma", "property": "point defect", "of": {"defect": "Al on Hf's site"}, "method": {"name": "r²SCAN supercell at one k-point, searched from several starting structures in PBEsol, corrected for its size, and set against HSE06's band edges", "program": "VASP 6.6.1, with our DFT code for the band edges and the permittivity, and pydefect 0.10.1 for the correction", "known_error": "Twenty-four acceptors' levels were 0.26 eV from measured ones on average, and mostly too deep; formation energies were 0.5 eV off for Schottky and Frenkel pairs, nearly all in halides, and a like calculation of neutral oxygen vacancies was 0.8 eV off."}, "notes": ["Charges from +1 to −1 were calculated, in a supercell of 56 atoms whose images lie 10.4 Å apart. There, at one mean-value k-point, away from Γ, VASP relaxed nine defect structures with PBEsol, and then, with r²SCAN, the best at each charge that the defect held. A relaxation stops, often at its first step in the second functional, once it is predicted to gain under 4 meV more in the first or 8 meV in the second, and that gain is counted. One that runs out of steps may have up to 50 meV left. The size correction (after Kumagai and Oba) uses a static permittivity of 18 to 27 by axis, from our DFT code's perturbation theory with r²SCAN. That functional gives this crystal a direct gap of only 0.18 eV, so the permittivity is a rough one, from a coarse k-mesh that avoids the points of high symmetry.", "Only the nearest neighbours are listed, so longer bonds may be left out.", "The remaining notes are on the crystal's structure and ground state.", "r²SCAN puts Cu's and Ag's filled d levels too high, so such a compound's gap is typically 0.6 to 1.1 eV too narrow, and can close."], "caution": "Some of these results are doubtful; see the notes after them.", "values": {"host_band_gap_eV": 0.9, "stable_charges": [0, -1], "transition_levels": [{"charges": "0/-1", "above_valence_band_eV": 0.01, "below_conduction_band_eV": 0.89, "kind": "shallow acceptor"}], "formation_energy_with_fermi_level_at_valence_band_top_eV": {"0": 1.06, "-1": 1.07}, "formation_energy_with_fermi_level_in_mid_gap_eV": 0.62, "growth_for_these_energies": {"favours_the_defect": "most", "chemical_potentials_from_elements_at_0_K_eV": {"Al": -3.15, "Hf": -5.34}, "in_equilibrium_with": ["solid HfS₃ from the Materials Project", "solid Sc₂S₃ from the Materials Project", "solid CuAlS₂ from the Materials Project", "solid Cu₂ScS₄ from our own calculations"]}}, "structure": {"cell": {"a": 7.343, "b": 7.343, "c": 10.401}, "sites": [["Cu", "4e", 0, 0.25, 0.6202], ["Sc", "4a", 0, 0, 0], ["Hf", "4c", 0.25, 0.25, 0.25], ["S", "8h", 0, 0.0076, 0.2493], ["S", "8i", 0.2442, 0.25, 0.0066]], "relaxed_in": "r²SCAN", "starting_structure": "a calculated one from the Alexandria database"}, "ground_state": {"method": "r²SCAN", "program": "our DFT code", "energy_above_hull_meV_per_atom": 0, "magnetic_order": "none"}, "notes_on_the_results": {"notes": ["Aligned by the mean electrostatic potential, HSE06's valence-band top lies 0.51 eV below r²SCAN's, and its conduction-band bottom 0.19 eV above r²SCAN's, whose gap is 0.20 eV with the supercell's settings. These values leave out spin–orbit coupling, which hardly changes the ground state's gap. Unless it is said below, a deep level stays put while those edges move, so its depth changes by that edge's shift.", "The level (0/−1) is shallow: no deeper state of its hole was found by a search that began in PBEsol, and a hydrogen-like model with a calculated band mass of 0.47 free-electron masses binds it by roughly 0.014 eV.", "At a charge of −1, it has 6 S at 2.43 to 2.49 Å, where Hf had 6 S at 2.53 to 2.56 Å.", "With the Fermi level at the valence-band top, the formation energy is 1.90 eV at a charge of +1. By these runs that charge is never stable, and in a larger cell the defect may not keep it."]}, "run_times": {"this_property": ["Our DFT code, r²SCAN single point (14 atoms, 3×3×3 k-mesh): 8 s on 4 vCPUs (Intel Xeon).", "Our DFT code, HSE06 single point, 2 runs (14 atoms, 4×4×4 k-mesh): 56 to 70 s each on 16 vCPUs (Intel Xeon).", "Our DFT code, HSE06 single point with band energies (14 atoms, 4×4×4 k-mesh, bands at 4 k-points): 2.4 min on 16 vCPUs (Intel Xeon).", "Our DFT code, r²SCAN single point with band energies (14 atoms, 4×4×4 k-mesh, bands at 4 k-points): 14 s on 4 vCPUs (Intel Xeon).", "Our DFT code, r²SCAN DFPT permittivity and Born charges with their ground state (14 atoms, 3×3×3 k-mesh): 2.5 min on 16 vCPUs (Intel Xeon).", "Our DFT code, r²SCAN DFPT Γ-point phonons with their ground state (14 atoms, 3×3×3 k-mesh): 11 min on 16 vCPUs (Intel Xeon).", "pydefect, finite-size charge corrections, 8 runs: 1 to 2 s each on 4 vCPUs (AMD EPYC), summing to 13 s.", "Its runs, timed or not, include those on the perfect crystal, and any on an element, but not those behind its hull of competing phases."]}}